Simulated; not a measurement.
{"material": "amorphous N₃₈Si₃₆B₂₆ at 2.853 g/cm³", "family": "covalent amorphous films", "design": {"base": "B", "second": "Si", "second_percent": 36, "third": "N", "third_percent": 38, "fourth": null, "fourth_percent": 0, "packing": 100}, "nominal_atomic_percent": {"B": 26.0, "N": 38.0, "Si": 36.0}, "method": "One cell of this glass, which learned potentials quenched from the melt and DFT then relaxed. One cell's values scatter about the glass's. Springs hindered gas molecules from forming while it was hot, and where there is Si they also hinder any O from bonding to C or H. The density is an input. So fast a quench leaves far more dangling bonds than a real film has, and the composition may really crystallise or unmix. VASP then calculated the cells in r²SCAN+rVV10 at one k-point, without spin. A cell counts as relaxed if no force is over 0.15 eV/Å. A learned potential proposes how the ions follow a strain or a field, and directions in which it slides are pinned. That can leave one cell's modulus a fifth too high. The moduli are Voigt's averages, an upper bound. Neighbours are counted within 0.4 Å of the sum of their covalent radii but not across four-membered rings, and their means are over the atoms other than hydrogen. The mean bond length averages each kind of bond's median, and leaves out bonds to hydrogen. The formation energy is from the elements' crystals and molecules, whose runs had their own cutoff and k-meshes, with no correction. The electrons' responses are plain r²SCAN's. The spectrum is of independent electrons on a finer mesh, with the empty bands raised by HSE06's shift. The index is at 633 nm, from ε∞ in a finite field, with that spectrum's dispersion. A defect's absorption can pull a cell's index below √ε∞.", "check_against_measurements": {"summary": "Against measurements on deposited films, at their measured densities, this method's mean error, and its root-mean-square error in a change, were: Young's modulus 15% high and 31% (9 cases, and 4 with no value); index 31% high and 76% (10 cases, and 7 with no value); dielectric constant κ 4% low and 23% (13 cases, and 1 with no value). Over amorphous materials of all sorts, they were 1% high and 2% for 50 bond lengths, and 1% high and 13% for 53 coordination numbers. The index did no better than predicting no change. No formation energy or thermal conductivity was compared.", "properties": {"Young's modulus": {"bar": "missed, with an error in a change of 31%, against a bar of 22% and 143% for predicting no change", "least_change_taken_as_resolved": "37%"}, "dielectric constant κ": {"bar": "missed, with an error in a change of 23%, against a bar of 15% and 40% for predicting no change", "least_change_taken_as_resolved": "27%"}, "mean bond length": {"bar": "missed, with an error in a change of 2.7% among films, against a bar of 2% and 22% for predicting no change", "least_change_taken_as_resolved": "4%"}, "mean coordination number": {"bar": "missed, with an error in a change of 13% (15% among films), against a bar of 10% and 69% for predicting no change", "least_change_taken_as_resolved": "17%"}}, "failed": {"refractive index": "an error in a change of 76%, against a bar of 3.5% and 18% for predicting no change"}}, "atoms_in_the_cell": {"B": 26, "N": 38, "Si": 36}, "density_g_per_cm3": 2.853, "youngs_modulus_gpa": 200.824, "mean_coordination": 3.56, "mean_bond_length_angstrom": 1.783, "formation_energy_ev_per_atom": -0.553, "pressure_gpa": 12.752, "bulk_modulus_gpa": 170.75, "shear_modulus_gpa": 77.004, "hse06_gap_between_levels_at_gamma_ev": 0.63, "failures": ["It gave no response to a field. Its ε∞ was very uneven or far too large, as a level in the gap can make it, and is left out."], "structure_from_the_learned_potential": {"cubic_cell_side_angstrom": 10.202, "positions_angstrom": {"B": [[5.304, 6.042, 4.525], [1.032, 2.634, 9.16], [8.205, 2.884, 7.046], [7.399, 5.003, 5.785], [6.402, 8.732, 0.698], [5.736, 2.902, 0.468], [4.329, 1.884, 3.869], [9.022, 1.008, 5.738], [8.08, 4.985, 8.29], [3.076, 9.898, 1.028], [6.063, 8.887, 5.886], [5.085, 2.758, 8.287], [5.817, 0.717, 7.052], [8.796, 3.227, 4.696], [5.718, 8.696, 8.354], [8.767, 7.334, 2.123], [6.426, 6.991, 2.504], [8.535, 5.218, 3.336], [7.078, 6.942, 7.077], [1.056, 3.394, 5.737], [7.84, 9.149, 2.714], [8.575, 1.1, 3.378], [7.708, 7.111, 9.198], [9.904, 5.359, 5.092], [4.738, 6.951, 0.801], [5.117, 0.652, 4.787]], "N": [[6.88, 7.687, 5.852], [9.04, 3.65, 0.709], [7.686, 5.667, 7.085], [8.432, 3.602, 8.242], [5.902, 9.327, 9.691], [7.245, 9.537, 1.495], [3.776, 4.359, 1.8], [5.37, 1.376, 8.218], [7.614, 7.75, 3.128], [5.844, 5.173, 5.504], [4.618, 5.985, 9.987], [4.833, 3.335, 9.61], [6.059, 9.533, 7.147], [8.922, 1.794, 4.559], [6.059, 7.434, 1.214], [3.429, 0.477, 10.013], [8.165, 5.79, 9.499], [8.072, 1.646, 2.195], [8.535, 1.217, 9.725], [5.222, 3.472, 7.089], [4.262, 8.122, 8.164], [8.844, 5.941, 2.083], [7.637, 3.507, 5.798], [5.955, 1.515, 0.597], [8.392, 5.748, 4.713], [5.821, 5.883, 3.175], [9.654, 8.043, 5.251], [8.706, 9.884, 3.522], [6.377, 3.808, 1.429], [8.574, 1.491, 6.982], [4.154, 6.812, 4.927], [10.005, 3.938, 5.312], [0.717, 5.541, 0.062], [8.427, 3.859, 3.387], [5.934, 1.329, 5.753], [6.489, 7.333, 8.363], [5.213, 9.376, 4.778], [5.212, 3.118, 3.939]], "Si": [[2.284, 4.736, 6.956], [1.798, 0.889, 9.716], [1.857, 0.027, 4.268], [2.782, 0.679, 6.4], [1.68, 2.43, 7.316], [7.499, 0.863, 0.841], [1.0, 10.103, 7.788], [0.962, 7.763, 8.095], [3.691, 8.485, 4.901], [2.562, 6.124, 5.104], [9.298, 5.291, 0.52], [0.569, 6.883, 6.032], [5.062, 0.604, 9.69], [9.843, 9.684, 4.863], [9.842, 8.502, 0.91], [2.217, 4.087, 2.496], [3.801, 4.519, 0.064], [9.065, 8.487, 8.938], [2.289, 2.59, 4.313], [3.161, 1.01, 2.545], [1.711, 4.453, 9.312], [1.061, 10.147, 1.574], [1.823, 8.024, 3.199], [7.932, 3.272, 1.931], [5.284, 4.277, 2.65], [8.161, 7.432, 4.783], [4.864, 6.565, 8.434], [8.97, 0.421, 8.276], [9.314, 2.739, 9.516], [1.074, 5.831, 3.441], [5.923, 3.037, 5.534], [1.054, 2.159, 2.268], [4.643, 5.017, 6.799], [3.023, 8.707, 7.177], [3.136, 7.94, 1.341], [1.344, 7.164, 0.102]]}}, "structure_relaxed_by_dft": {"cubic_cell_side_angstrom": 10.202, "positions_angstrom": {"B": [[5.348, 6.021, 4.556], [0.997, 2.671, 9.1], [8.204, 2.877, 7.065], [7.444, 5.009, 5.805], [6.388, 8.728, 0.684], [5.733, 2.918, 0.448], [4.396, 1.883, 3.83], [8.969, 1.009, 5.729], [8.08, 4.992, 8.304], [3.065, 9.908, 1.011], [6.07, 8.884, 5.879], [5.072, 2.764, 8.26], [5.832, 0.73, 7.026], [8.727, 3.231, 4.688], [5.749, 8.722, 8.332], [8.75, 7.338, 2.155], [6.434, 6.979, 2.487], [8.509, 5.228, 3.34], [7.093, 6.941, 7.072], [0.929, 3.29, 5.725], [7.793, 9.164, 2.732], [8.559, 1.105, 3.368], [7.728, 7.114, 9.227], [9.929, 5.359, 5.049], [4.742, 6.954, 0.809], [5.167, 0.636, 4.737]], "N": [[6.854, 7.666, 5.837], [9.034, 3.651, 0.711], [7.738, 5.69, 7.09], [8.405, 3.603, 8.26], [5.9, 9.335, 9.68], [7.224, 9.534, 1.495], [3.772, 4.357, 1.773], [5.39, 1.389, 8.198], [7.608, 7.755, 3.13], [5.889, 5.128, 5.505], [4.603, 6.015, 9.959], [4.834, 3.351, 9.583], [6.099, 9.55, 7.128], [8.837, 1.794, 4.564], [6.075, 7.414, 1.191], [3.444, 0.52, 10.035], [8.165, 5.792, 9.515], [8.07, 1.644, 2.175], [8.545, 1.202, 9.705], [5.141, 3.476, 7.052], [4.265, 8.136, 8.129], [8.804, 5.949, 2.081], [7.652, 3.509, 5.83], [5.975, 1.538, 0.574], [8.404, 5.755, 4.717], [5.791, 5.912, 3.178], [9.663, 8.045, 5.281], [8.689, 9.882, 3.515], [6.365, 3.828, 1.405], [8.578, 1.485, 7.002], [4.184, 6.733, 5.048], [9.992, 3.927, 5.259], [0.734, 5.55, 0.124], [8.344, 3.875, 3.39], [5.924, 1.346, 5.726], [6.526, 7.358, 8.368], [5.212, 9.351, 4.767], [5.215, 3.136, 3.914]], "Si": [[2.268, 4.765, 7.035], [1.823, 1.012, 9.685], [1.805, 10.141, 4.274], [2.76, 0.713, 6.361], [1.65, 2.477, 7.288], [7.505, 0.853, 0.822], [1.066, 10.052, 7.847], [0.984, 7.704, 8.143], [3.702, 8.414, 4.836], [2.567, 6.045, 5.129], [9.296, 5.292, 0.537], [0.575, 6.849, 6.069], [5.082, 0.622, 9.673], [9.807, 9.69, 4.868], [9.893, 8.512, 1.031], [2.201, 4.023, 2.428], [3.794, 4.531, 0.04], [9.118, 8.469, 9.043], [2.321, 2.57, 4.302], [3.09, 0.946, 2.631], [1.696, 4.442, 9.372], [1.061, 0.071, 1.447], [1.897, 7.92, 3.252], [7.91, 3.276, 1.92], [5.275, 4.297, 2.628], [8.165, 7.438, 4.796], [4.888, 6.589, 8.413], [8.988, 0.382, 8.265], [9.307, 2.745, 9.508], [1.096, 5.763, 3.42], [5.92, 3.082, 5.527], [0.958, 2.163, 2.362], [4.642, 5.068, 6.792], [3.074, 8.756, 7.109], [3.181, 7.972, 1.388], [1.355, 7.184, 0.176]]}}, "run_times": ["melt and quenches on learned NEPs in LAMMPS, and an anneal on PET-MAD-S 1.6, 6 runs (100 atoms): 4,914 to 6,397 s each on 4 vCPUs (AMD EPYC).", "r²SCAN+rVV10 relaxation in VASP, 5 runs (100 atoms): 388 to 566 s each on 16 vCPUs (AMD EPYC).", "r²SCAN response to a field in VASP, 3 runs (100 atoms): 1,248 to 1,553 s each on 16 vCPUs (AMD EPYC).", "r²SCAN+rVV10 force constants in VASP, 3 runs (100 atoms): 287 to 764 s each on 16 vCPUs (AMD EPYC, Intel Xeon).", "r²SCAN+rVV10 elastic constants in VASP, 5 runs (100 atoms): 495 to 955 s each on 16 vCPUs (AMD EPYC, Intel Xeon).", "HSE06 levels in VASP, 3 runs (100 atoms): 105 to 119 s each on 16 vCPUs (AMD EPYC).", "r²SCAN optical spectrum in VASP, 3 runs (100 atoms): 202 to 472 s each on 16 vCPUs (AMD EPYC, Intel Xeon)."]}